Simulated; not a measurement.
{"formula": "Rb2CuBr2Cl4", "space_group": "I4/mmm", "property": "effective masses", "method": {"name": "r²SCAN+rVV10 without spin–orbit coupling or phonons, as the bare bands' conductivity masses, averaged over each edge's carriers at 300 K", "program": "The DFT code and BoltzTraP2 26.3.1", "known_error": "We have no test on magnets, whose masses depend strongly on the functional."}, "notes": ["A carrier's mass is the harmonic mean over directions.", "The distance to the next band is the least at one k-point, among the states within 0.1 eV of the edge.", "The moments are held in their order, which a real crystal may have lost at 300 K. Another order, even of nearly the same energy, can halve or double a heavy mass.", "Values are capped at 50 mₑ. A heavier mass is only rough, and the interpolation's noise can make it far too light.", "The remaining notes are on the crystal's structure and ground state.", "Without a U, the gap in r²SCAN+rVV10 of a compound with moments on an open d shell can be several times too narrow.", "r²SCAN+rVV10 can choose the wrong magnetic order, or give one to a crystal that really has none."], "caution": "Some of these results are doubtful; see the notes after them.", "values": {"electron_mass_mₑ": 0.82, "electron_masses_by_direction_mₑ": {"in the ab plane": 4.1, "along c": 0.31}, "electron_density_of_states_mass_mₑ": 1.4, "effective_density_of_conduction_states_at_300_K_per_cm3": 4.3e+19, "distance_to_the_next_conduction_band_of_its_spin_eV": 0.04, "hole_mass_mₑ": 1.6, "hole_masses_by_direction_mₑ": {"in the ab plane": 1.1, "along c": "over 50"}, "hole_density_of_states_mass_mₑ": 4.6, "effective_density_of_valence_states_at_300_K_per_cm3": 2.5e+20, "distance_to_the_next_valence_band_of_its_spin_eV": 0.57}, "structure": {"cell": {"a": 7.806, "c": 8.16}, "sites": [["Rb", "4d", 0, 0.5, 0.25], ["Cu", "2a", 0, 0, 0], ["Br", "4e", 0, 0, 0.3551], ["Cl", "8h", 0.2045, 0.2045, 0]], "relaxed_in": "r²SCAN+rVV10", "starting_structure": "a calculated one from the Alexandria database"}, "ground_state": {"method": "r²SCAN+rVV10", "program": "dft", "energy_above_hull_meV_per_atom": 56, "magnetic_order": "antiferromagnetic", "kind_of_order_is_decided_in_this_method": false}, "notes_on_the_results": {"notes": ["Holes: 1.08 mₑ in the ab plane and 690 along c, with a harmonic mean of 1.61. Their density-of-states mass, with all bands and valleys, is 4.57 mₑ. At the edge's own wavevector, the next band of its spin lies 0.95 eV lower. Among the states within 0.1 eV of the edge, that vertical distance falls to about 0.57 eV.", "The gap of these bands, 0.67 eV, is well under HSE06's, 1.73, but HSE06 can overstate the gaps of such compounds, so either may be the nearer.", "The magnetic cell is twice as large as the crystal's primitive cell. That folds the bands, so the next band can be the same one, brought from another wavevector.", "The remaining notes are on the crystal's structure and ground state.", "The magnetic order is undecided, since the lowest states are too close to rank with confidence."]}, "run_times": {"this_property": ["r²SCAN+rVV10 single point with band energies, 6 runs (18 atoms, 96 k-points, spin-polarised): from 23 s (bands at 254 k-points) to 1.9 min (bands at 249 k-points) on 16 vCPUs, summing to 6.0 min.", "BoltzTraP2, band interpolation and Boltzmann transport (18 atoms, 8 bands, 657 irreducible k-points): 8 s on 4 vCPUs (AMD EPYC).", "Together these used 97 vCPU-minutes."]}}